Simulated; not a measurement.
{"formula": "SrGeIrO6", "space_group": "P-31c", "property": "lattice thermal conductivity", "of": {"temperature_K": 600}, "method": {"name": "the phonons' Boltzmann equation with three-phonon, four-phonon and isotope scattering but none by spins, and wave-like tunnelling between branches, on forces from r²SCAN", "program": "The DFT code, phono3py 4.13 and FourPhonon 1.3, with our own scripts for the force constants", "known_error": "In our test of r²SCAN near 300 K on 44 crystals that are bonded in three dimensions, it lay typically 13% above single crystals' measured values and 50% above polycrystals', and one in ten was off by a factor of 2. None of those was a metal or a magnet, or held hydrogen."}, "notes": ["The crystal is taken as perfectly ordered, and any mixing of its elements on one kind of site, as in a solid solution, would usually lower the conductivity, and greatly if their masses differ widely.", "The conductivity is a mean over directions, for the perfect lattice as it is at 0 K, whether or not that survives to this temperature.", "The force constants were fitted to the forces in 40 randomly displaced supercells, with Born charges found by perturbation theory with PBEsol+U, on the crystal as relaxed in that, with a U of 2.5 eV on Ir.", "The strongest bonds set the cubic forces' share, which says little of a loosely held atom.", "The carriers' medians are weighted by the heat that each mode carries, and that of the free path needn't be the product of the other two. These medians follow whichever modes still carry the heat, so more scattering can raise them.", "The carriers' speed along a direction is only its part that way, and the figures that name no direction are of the mean.", "Branches are counted from the lowest at each wavevector.", "The phonons' mesh has 405 wavevectors, and a listed mode's share of the heat is that of all its equivalent wavevectors together. The modes nearest Γ also stand for the longer waves that the mesh misses, so their shares, and those of the lowest frequencies, depend on the mesh.", "Tunnelling between branches is in the conductivity, and is left out of the shares of the heat and of the medians.", "The heat capacity and the diffusivity too are the vibrations' alone.", "Wavevectors q are in the reciprocal axes of the conventional cell.", "The values leave out spin–orbit coupling.", "The remaining notes are on the crystal's structure and ground state.", "The magnetic orders were compared without spin–orbit coupling, which is strong on Ir, and can change which is lowest.", "r²SCAN can choose the wrong magnetic order, or give one to a crystal that really has none."], "caution": "Some of these results are doubtful; see the notes after them.", "structure": {"cell": {"a": 5.082, "c": 10.805}, "sites": [["Sr", "2b", 0, 0, 0], ["Ge", "2c", "1/3", "2/3", 0.25], ["Ir", "2d", "2/3", "1/3", 0.25], ["O", "12i", 0.0042, 0.3779, 0.1524]], "relaxed_in": "r²SCAN", "starting_structure": "a calculated one from the Alexandria database"}, "values": {"conductivity_W_per_m_K": 3.4, "conductivity_by_axis_W_per_m_K": {"a": 4.1, "b": 4.1, "c": 2.0}, "isotopically_pure_conductivity_W_per_m_K": 3.4, "conductivity_in_100_nm_grains_W_per_m_K": 2.7, "conductivity_by_axis_within_one_100_nm_grain_W_per_m_K": {"a": 3.3, "b": 3.3, "c": 1.5}, "frequency_below_which_heat_is_carried_in_100_nm_grains_cm-1": {"50%": 71, "90%": 169}, "percent_of_heat_by_the_lowest_three_branches_in_100_nm_grains": 48, "lattice_thermal_diffusivity_mm2_per_s": 1.2, "isochoric_heat_capacity_MJ_per_m3_K": 2.84, "heat_carriers": {"median_free_path_nm": 14, "median_speed_km_per_s": 2.7, "median_lifetime_ps": 5.4, "percent_of_heat_capacity_that_carries_half_the_heat": 1.3}, "heat_carriers_along_the_best_direction": {"median_speed_km_per_s": 2.2, "median_lifetime_ps": 5.1, "percent_of_heat_capacity_that_carries_half_the_heat": 0.77}, "heat_carriers_along_the_worst_direction": {"median_speed_km_per_s": 1.9, "median_lifetime_ps": 6.6, "percent_of_heat_capacity_that_carries_half_the_heat": 0.38}, "frequency_below_which_heat_is_carried_cm-1": {"50%": 65, "90%": 148}, "percent_of_heat_by_frequency_cm-1": {"0 to 50": 22, "50 to 100": 59, "100 to 150": 9, "150 to 200": 3, "200 to 250": 1, "250 to 300": 2, "over 300": 4}, "percent_of_heat_by_branch": {"1": 13, "2": 18, "3": 23, "4": 14, "5": 9, "6": 9, "7 to 54": 15}, "modes_that_carry_the_most_heat": [{"branch": 3, "at": "q = (1/9, 0, 0)", "equivalent_wavevectors": 6, "frequency_cm-1": 52, "speed_km_per_s": 6.0, "lifetime_ps": 18, "percent_of_heat": 10.4}, {"branch": 4, "at": "q = (1/9, 0, 1/5)", "equivalent_wavevectors": 12, "frequency_cm-1": 57, "speed_km_per_s": 5.2, "lifetime_ps": 7.4, "percent_of_heat": 5.2}, {"branch": 3, "at": "q = (0, 0, 1/5)", "equivalent_wavevectors": 2, "frequency_cm-1": 27, "speed_km_per_s": 4.3, "lifetime_ps": 49, "percent_of_heat": 3.6}, {"branch": 2, "at": "q = (1/9, 0, 1/5)", "equivalent_wavevectors": 12, "frequency_cm-1": 31, "speed_km_per_s": 3.3, "lifetime_ps": 11, "percent_of_heat": 3.2}, {"branch": 1, "at": "q = (1/9, 0, 1/5)", "equivalent_wavevectors": 12, "frequency_cm-1": 28, "speed_km_per_s": 2.9, "lifetime_ps": 14, "percent_of_heat": 3.1}, {"branch": 5, "at": "q = (1/9, 0, 2/5)", "equivalent_wavevectors": 12, "frequency_cm-1": 68, "speed_km_per_s": 4.3, "lifetime_ps": 5.1, "percent_of_heat": 2.0}, {"branch": 6, "at": "q = (1/9, 1/9, 0)", "equivalent_wavevectors": 6, "frequency_cm-1": 87, "speed_km_per_s": 5.3, "lifetime_ps": 5.6, "percent_of_heat": 1.8}, {"branch": 2, "at": "q = (1/9, 0, 0)", "equivalent_wavevectors": 6, "frequency_cm-1": 29, "speed_km_per_s": 3.4, "lifetime_ps": 8.9, "percent_of_heat": 1.7}], "heat_capacity_weighted_anharmonic_linewidth_percent_of_frequency": 3.0, "cubic_forces_at_classical_thermal_displacements_percent_of_harmonic": 19, "four_phonon_percent_of_heat_carrying_phonons_scattering": 9, "tunnelling_percent_of_conductivity": 10}, "ground_state": {"method": "r²SCAN", "program": "dft", "energy_above_hull_meV_per_atom": 4, "magnetic_order": "antiferromagnetic", "kind_of_order_is_decided_in_this_method": false}, "notes_on_the_results": {"notes": ["The forces are those of the antiferromagnetic state that was calculated, at 0 K. Its spins then have less symmetry than the crystal, so the fit averages the force constants over their domains, and misses the harmonic forces by 1.1%. Heat that the spins carry is left out, and so is their scattering of phonons. That scattering would lower the lattice's part, above all where the spins are disordered. In our test at 300 K, MnF₂, MnO and MnTe, and NiO and Fe₂O₃ with a U, came out at 0.7 to 1.4 times their measured conductivities, but Cr₂O₃ at 3.4 times.", "The conductivity would be 10% higher without four-phonon scattering, and unchanged in the relaxation-time approximation.", "Our own correction for the longest sound waves, which phono3py's mesh samples poorly, gives 11% of the conductivity.", "The grains' walls are taken to scatter every phonon. The conductivity in grains includes 0.33 W/(m K) of tunnelling, which was calculated again with the walls' scattering added to the modes' widths. The values by axis within one grain include tunnelling.", "Tunnelling isn't calculated again for the mean values without four-phonon scattering and with one isotope of each element, but is held at 0.33 W/(m K).", "By the fitted force constants, the lowest optical mode at Γ is 59 cm⁻¹, moving the atoms mostly perpendicular to c, with 54% of its kinetic energy on Ir, 26% on O and 20% on Ge; and the lowest mode of the waves that double the cell, at A, is 39 cm⁻¹, moving the atoms mostly perpendicular to c, with 46% of its kinetic energy on Ir, 22% on O, 17% on Ge and 14% on Sr. Under 40 cm⁻¹ the fit can be off by tens of cm⁻¹, and can hide a weak instability. A mode can be low because its atoms are heavy, so these shares needn't show which atom is held most loosely.", "A separate calculation of its harmonic spectrum, by frozen waves, found no imaginary mode at its own wavevectors.", "The remaining notes are on the crystal's structure and ground state.", "The magnetic order is undecided, since the states that were compared may fill their orbitals differently.", "Without a U, the gap in r²SCAN of a compound with moments on an open d shell can be several times too narrow."]}, "run_times": {"this_property": ["Drawing of randomly displaced supercells: 3 s on 4 vCPUs (AMD EPYC).", "r²SCAN single point, 44 runs (spin-polarised): from 41 s (144 atoms, 4 k-points) to 3.0 min (180 atoms, 9 k-points) on 16 vCPUs, summing to 55 min.", "PBEsol+U single point, 6 runs (36 atoms, 24 k-points, spin-polarised): 30 to 58 s each on 4 vCPUs (AMD EPYC), summing to 4.4 min.", "PBEsol+U single point, 2 runs (36 atoms, spin-polarised): 26 s (90 k-points) and 28 s (96 k-points) on 16 vCPUs (AMD EPYC).", "PBEsol+U search for the lowest filling of the orbitals (36 atoms, 6 k-points, spin-polarised, light settings): 13 s on 4 vCPUs (AMD EPYC).", "PBEsol+U relaxation (36 atoms, 54 k-points, spin-polarised, 6 steps): 35 s on 16 vCPUs (AMD EPYC).", "PBEsol+U single point with band energies, 3 runs (36 atoms, 90 k-points, spin-polarised): from 30 s (bands at 19 k-points) to 82 s (bands at 100 k-points) on 16 vCPUs (AMD EPYC), summing to 2.5 min.", "PBEsol+U DFPT permittivity and Born charges with their ground state (36 atoms, 90 k-points, further k-points of its own for the field's response, spin-polarised): 5.1 min on 16 vCPUs (AMD EPYC).", "phono3py and FourPhonon, phonon Boltzmann transport with three-phonon scattering and randomly sampled four-phonon processes, after a fit of force constants to given forces (18 atoms, 405 three-phonon q-points): 3.8 min on 16 vCPUs (Intel Xeon).", "Together these used 19 vCPU-hours."]}}